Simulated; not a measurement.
{"formula": "Bi(N3)3", "space_group": "P-1", "property": "refractive index and optical absorption", "method": {"name": "r²SCAN with spin–orbit coupling, by independent particles, with the shift that would give HSE06's gap without the coupling, and without excitons, local fields or phonons", "program": "dft", "known_error": "In our tests it missed 15 measured gaps of compounds of Tl, Pb or Bi by 0.4 eV on average, mostly too low, and eight refractive indices were 4% too high."}, "notes": ["Each transition is smeared by 0.1 eV, which limits how well an onset is placed.", "Local fields would lower the index and the absorption most for light polarised perpendicular to its layers. In our tests on four layered semiconductors, that index less the one within the layers was 0.2 to 0.6 too high, so a large birefringence may be half the real one, and a small one many times too small or of the wrong sign.", "The remaining notes are on the crystal's structure and ground state.", "r²SCAN makes azides too stable beside N₂. So an azide can seem stable though the real one would release energy by giving off N₂.", "Without spin–orbit coupling, the gap in r²SCAN+rVV10 of a compound of Pb, Bi or Po can be far wider than the real one, as it is in PbTe and Bi₂Te₃.", "With spin–orbit coupling a gap in r²SCAN+rVV10 is usually too narrow, so it needn't be nearer the real one than the gap without."], "structure": {"cell": {"a": 6.397, "b": 6.746, "c": 6.794, "alpha": 79.99, "beta": 68.96, "gamma": 82.74}, "sites": [["Bi", "2i", 0.1884, 0.4156, 0.197], ["N", "2i", 0.1199, 0.6728, 0.4263], ["N", "2i", 0.1373, 0.3875, 0.8542], ["N", "2i", 0.192, 0.8359, 0.3539], ["N", "2i", 0.1857, 0.9131, 0.7898], ["N", "2i", 0.2655, 0.9895, 0.2849], ["N", "2i", 0.2759, 0.3389, 0.6922], ["N", "2i", 0.2883, 0.8006, 0.8706], ["N", "2i", 0.3942, 0.6772, 0.9571], ["N", "2i", 0.4006, 0.295, 0.535]], "relaxed_in": "r²SCAN+rVV10", "starting_structure": "a measured one from the Crystallography Open Database"}, "values": {"refractive_index_at_long_wavelengths": 2.34, "electronic_permittivity": 5.49, "refractive_index_at_589_nm": 2.54, "refractive_index_at_589_nm_by_polarisation": {"at 29° from a": 2.25, "at 49° from c": 2.62, "at 26° from b": 2.72}, "birefringence_at_long_wavelengths": 0.397, "birefringence_at_589_nm": 0.465, "abbe_number": null, "onset_of_direct_absorption_at_1_per_μm_eV": 2.74, "onset_above_band_gap_eV": 0.23, "onset_of_direct_absorption_at_10_per_μm_eV": 3.23, "direct_absorption_at_589_nm_per_μm": 0, "efficiency_of_an_ideal_solar_cell_0.5_μm_thick_by_direct_absorption_percent": 8.2}, "ground_state": {"method": "r²SCAN+rVV10", "program": "dft", "energy_above_hull_meV_per_atom": 567, "magnetic_order": "none"}, "notes_on_the_results": {"notes": ["Every transition is moved up by 0.54 eV, which without the coupling would make the least direct gap 3.06 eV, as in HSE06. The coupling narrows r²SCAN's least direct gap by 0.50 eV, to 2.02 eV, which the shift makes 2.55 eV. It narrows r²SCAN's band gap by 0.49 eV, and the same change turns the 2.99 eV in HSE06 into 2.50 eV.", "Some polarisation reaches 1 per μm at 2.66 eV, and at 2.80 eV all of them do, a spread of 0.15 eV. The first polarisation lies at 17° from b and the last at 28° from c, 89° apart.", "Up to 10 eV, the mean ε₂, smoothed by 0.1 eV, has peaks of 6.9 at 3.8 eV, 7.3 at 5.2 eV and 8.4 at 6.7 eV.", "The mean index rises by 0.2098 from 656 to 486 nm, for an Abbe number of 7.3, which doesn't count, since the crystal absorbs at or near those wavelengths.", "Sunlight (AM1.5G) offers 6.2 mA/cm² above the band gap of 2.50 eV, of which a film 500 nm thick on a mirror, with no reflection at its front, absorbs 4.1 by direct transitions. With only the radiative loss of a perfect absorber with that gap, a film's efficiency would be 8.2%.", "Without the coupling, by the same functional and shift, absorption would reach 1 per μm at 3.28 eV, which is 0.29 eV above its band gap of 2.99 eV; the spread between polarisations would be 0.19 eV; the index at 589 nm would be 2.43; the Abbe number would be 11.8; a film's efficiency would be 2.5%.", "The remaining notes are on the crystal's structure and ground state.", "Its volume ends 5% smaller than in the measured structure from which it began. The calculation leaves out thermal and zero-point expansion."]}, "run_times": {"this_property": ["r²SCAN single point (20 atoms, 36 k-points): 10 s on 4 vCPUs (AMD EPYC).", "r²SCAN single point (20 atoms, 150 k-points): 9 s on 16 vCPUs (AMD EPYC).", "r²SCAN single point with band energies, 2 runs (20 atoms, 36 k-points): 7 s (bands at 29 k-points) and 10 s (bands at 155 k-points) on 16 vCPUs (AMD EPYC).", "HSE06 single point with band energies (20 atoms, 36 k-points, bands at 6 k-points): 26 s on 16 vCPUs (AMD EPYC).", "r²SCAN+SOC single point with band energies (20 atoms, 36 k-points, with a search for the band edges over many further k-points): 15 s on 16 vCPUs (AMD EPYC).", "r²SCAN+SOC single point with independent-particle optics (20 atoms, 80 k-points, 640-point k-mesh for the optics, 238 bands): 8.0 min on 16 vCPUs (AMD EPYC).", "r²SCAN single point with independent-particle optics, 2 runs (20 atoms, 119 bands): 25 s (72 k-points, k·p interpolation between the k-points) and 53 s (80 k-points, 640-point k-mesh for the optics) on 16 vCPUs.", "Together these used 2.8 vCPU-hours."]}}